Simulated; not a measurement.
{"fragment": "CH2CHCH2", "formula": "C3H5", "covered_by": "O*, 12 in the cell, or 10.7 a nm²", "face": "Mo(110)", "about": "Part of a network of reactions for the thermal atomic layer deposition of Mo on itself. The slab was cut from the crystal at rev-vdW-DF2's lattice (a = 3.149 Å), and is 6.7 Å thick, with its lowest 50% of atoms held. In rev-vdW-DF2's tests of this slab with Cl, CO and an adatom, a finer k-mesh than the energies' moved an energy of adsorption by up to 0.03 eV (1.5%), a wider cell (where the site was the same) by 0.02 eV (0.8%), and more held layers by 0.02 eV (0.9%), where the percentages are of those energies' mean size. ", "method": "Plane-wave PAW DFT in our DFT code. rev-vdW-DF2 made the structures and vibrations, from starts that learned potentials proposed, and r²SCAN+rVV10, optB88-vdW and RPBE are single points on those structures. optB88-vdW is close kin to rev-vdW-DF2, so their agreement shows little. RPBE has no dispersion, so it binds large fragments too weakly, to the slab and to each other. A star marks what is adsorbed. Energies are electronic, with no zero-point energy unless they say so. PET-MAD ran with D3 dispersion. The slab is Mo64, with its lowest 32 atoms held, in a cell of 1.12 nm² by 22.5 Å, with a dipole correction. Its k-mesh is 2×2 shifted for structures and 3×3 for energies, which are extrapolated from a Gaussian smearing of 0.2 eV. Each energy had a search for lower electronic states. rev-vdW-DF2's also tested for a magnet, and the other methods have spin only where it found one. In a bond or a structure the slab's atoms are marked (s) and the layer's (l), and z is from the slab's highest atom under the layer alone. Atoms count as bonded within 1.22 times the sum of their covalent radii plus 0.1 Å, and hollows of different stacking aren't told apart. Wavenumbers are with the slab held still, so by the reduced mass the stretch of a bond to one of its atoms is too low, by up to about half where that atom is much the lighter. The layer is held still too, so the stretch of a heavy atom's bond to one of its light atoms can be several times too low. The layer's copies are spectators, and whatever the equation names is added to them. Every structure has that same count, which stay whole on the slab but are arranged anew, and its energy is taken against the layer alone, as its own search arranged it, which needn't be the lowest way. What is added can squeeze the spectators into the rest of a small cell, which can cost more than on a wide face at this coverage. Only a metal atom that is added, bare or in a complex, may bond to spectators, and not if one of its ligands is their like. Any other bond to one counts as another species, and so as another step. Whether such a layer would form, or last at a process's temperature, isn't tested here.", "the_layer_alone_in_rev-vdW-DF2": {"copies_by_their_bonds": {"O to 3 Mo": 11, "O to 4 Mo": 1}}, "known_errors": ["Against 9 binding energies of H, O and small molecules on Ru, Rh and Ir, derived from measurements, the mean absolute error was 0.33 eV (29% of the mean size) in rev-vdW-DF2, 0.49 (43%) in r²SCAN+rVV10, 0.33 (29%) in optB88-vdW and 0.29 (25%) in RPBE. In rev-vdW-DF2, all of them were too strong. RPBE's error is mostly that of NH₃ and two alkanes, which it binds too weakly or not at all. In rev-vdW-DF2, 7 differences between them of over 0.2 eV (0.61 on average) were 25% off, and 100% had the right sign. So rev-vdW-DF2 missed our pass mark (0.2 eV and 25%, with differences under 50% off and 85% right in sign). Trends between faces are barely tested. No measured case had a halogen, a precursor or a large ligand, or was on Mo or a compound.", "That check is of clean faces. Among spectators only two values were checked, water's binding among O on Ru and CO's barrier to burning among O on Rh (with 0.44 of a layer, against the measured 0.5), and the mean absolute error was 0.18 eV (20% of the mean size) in rev-vdW-DF2, 0.33 (37%) in r²SCAN+rVV10, 0.18 (21%) in optB88-vdW and 0.27 (30%) in RPBE. These are too few for a pass.", "A lower arrangement may exist. A fragment that is no step's reactant has seldom had such a start.", "Of 161 random states and tops on covered faces, a search twice as long from another seed found one lower by over 0.1 eV for 29 (18%), by 1.12 eV at most, and only a higher one for 25. It found one for 1 of the 2 that had none.", "In 14 random cases with no spin in the narrower cells, VASP's r²SCAN+rVV10 gave the saddles' heights over their two ends within 0.008 eV of this program's on average (1.0% of their mean size), and 0.04 eV at worst."], "search": "The learned potential PET-MAD relaxed 72 starts, and then 32 changes to the lowest. Some were set aside, as it bonded to a spectator (22 starts); it broke up (1 start). Another learned potential relaxed the lowest again. DFT relaxed 5 of the proposed structures.", "reaction": "3 CH4(g) → CH2CHCH2* + 3.5 H2(g)", "its_energy_eV": {"covered": {"rev-vdW-DF2": 1.8, "r²SCAN+rVV10": 1.96, "optB88-vdW": 1.9, "RPBE": 3.27, "range": "1.47 eV, 66% of their mean size (0.16 eV without RPBE)", "signs": "agree"}, "clean": {"rev-vdW-DF2": 1.11, "r²SCAN+rVV10": 1.22, "optB88-vdW": 1.24, "RPBE": 2.42}}, "rise_from_the_clean_face_eV": {"rev-vdW-DF2": 0.69, "r²SCAN+rVV10": 0.74, "optB88-vdW": 0.66, "RPBE": 0.85, "range": "0.19 eV, 26% of their mean size (0.08 eV without RPBE)", "signs": "agree"}, "in_rev-vdW-DF2": {"bonded": "C to 2 Mo (×3)", "bonded_on_the_clean_face": "C to 2 Mo; H to 1 Mo (×2); C to 1 Mo; C to 3 Mo", "bonds_to_the_slab_Å": {"C1–Mo(s)": [2.26, 2.48], "C4–Mo(s)": [2.44, 2.52], "C6–Mo(s)": [2.29, 2.49]}, "own_bonds_Å": {"C1–H2": 1.11, "C1–H3": 1.09, "C1–C4": 1.48, "C4–H5": 1.09, "C4–C6": 1.46, "C6–H7": 1.09, "C6–H8": 1.11}, "bader_charge_e": -0.55, "bader_charges_e": {"C1": -0.36, "H2": 0.06, "H3": 0.08, "C4": -0.21, "H5": 0.07, "C6": -0.34, "H7": 0.09, "H8": 0.06}, "work_function_eV": {"the_layer_alone": 5.94, "with_it": 5.57}, "wavenumbers_cm-1": "172 219 260 270 391 453 498 649 711 825 898 944 984 1026 1108 1164 1300 1372 1398 2888 2912 3043 3053 3064", "to_the_nearest_spectators_Å": ["H8–O(l) 2.15", "H2–O(l) 2.27", "C1–O(l) 2.71"], "structure_Å": "C1 0.00 0.00 1.90; H2 -0.98 -0.44 2.18; H3 0.18 0.93 2.45; C4 1.09 -0.99 1.98; H5 1.99 -0.73 2.55; C6 0.72 -2.40 1.85; H7 1.33 -3.14 2.37; H8 -0.35 -2.58 2.07; Mo(s) -1.53 0.31 -0.02; Mo(s) 1.06 0.34 -0.07; Mo(s) 1.90 -2.18 -0.10; Mo(s) -0.74 -2.39 -0.17; O(l) -2.15 -3.21 1.08; O(l) -2.95 -0.62 1.07; O(l) 1.56 2.04 1.04"}, "run_times": ["a search for a fragment's layers with the learned potential PET-MAD (89 atoms): 1,288 s on 16 vCPUs (AMD EPYC).", "anneals by molecular dynamics, and relaxations with a learned potential, and not DFT (76 atoms): 125 s on one shared H100.", "relaxations with a learned potential, and not DFT, 2 runs (76 to 84 atoms): 1 to 2 s each on one shared H100.", "rev-vdW-DF2 relaxation of a slab in our DFT code, 10 runs (76 to 84 atoms): 38 to 138 s each on 16 vCPUs (AMD EPYC, Intel Xeon).", "rev-vdW-DF2 single point on a slab in our DFT code, with a search for lower electronic states, 4 runs (76 to 84 atoms): 17 to 723 s each on 16 vCPUs (AMD EPYC, Intel Xeon).", "a search for a fragment's poses with the learned potential PET-MAD (72 atoms): 289 s on 16 vCPUs (AMD EPYC).", "a search for a fragment's poses among spectators with the learned potential PET-MAD (84 atoms): 273 s on 16 vCPUs (AMD EPYC).", "r²SCAN+rVV10 single point on a slab in our DFT code, with a search for lower electronic states, 2 runs (76 to 84 atoms): 117 to 441 s each on 16 vCPUs (AMD EPYC, Intel Xeon).", "optB88-vdW single point on a slab in our DFT code, with a search for lower electronic states, 2 runs (76 to 84 atoms): 35 to 72 s each on 16 vCPUs (AMD EPYC).", "RPBE single point on a slab in our DFT code, with a search for lower electronic states, 2 runs (76 to 84 atoms): 31 to 77 s each on 16 vCPUs (AMD EPYC).", "rev-vdW-DF2 force constants of an adsorbate by finite differences in our DFT code, 2 runs (84 atoms): 560 to 1,100 s each on 16 vCPUs (AMD EPYC, Intel Xeon)."]}